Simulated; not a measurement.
{"material": "perovskite SrTiO₃ with 2 La for Sr and 2 Al for Ti in 8 formula units, with its cations in a quasi-random order, stress-free", "wanted": "its permittivity, soft modes and gap, as a capacitor's dielectric", "series": ["perovskite SrTiO₃ with n times 1 La for Sr and 1 Al for Ti, with its cations in a quasi-random order, stress-free: the share changes", "perovskite SrTiO₃ with 2 M for Sr and 2 Al for Ti in 8 formula units, with its cations in a quasi-random order, stress-free: M changes", "perovskite SrTiO₃ with 2 La for Sr and 2 M for Ti in 8 formula units, with its cations in a quasi-random order, stress-free: M changes", "perovskite SrTiO₃ with 2 La for Sr in 8 formula units, made neutral, with its cations in a quasi-random order, stress-free: what makes it neutral changes", "perovskite ATiO₃ with 2 La for A and 2 Al for Ti in 8 formula units, with its cations in a quasi-random order, stress-free: A changes"], "method": "Plane-wave PAW DFT in VASP 6.6.1 (a patched build, r10), at 0 K and without spin, in a neutral periodic cell, Sr₆La₂Ti₆Al₂O₂₄. It has a cutoff of 600 eV, mostly the GW potentials, a correction for Pulay stress, and 8 k-points, moved a quarter of a step off Γ. Its cations' order is the one in that cell whose pair correlations are nearest to a random alloy's. The learned potential PET-MAD searched for distortions from 34 shaken starts, and PBEsol relaxed its lowest 2 minima and went on from the lowest. As the cell repeats, its added La and Al atoms form endless rows of sites under 4 Å apart. Each functional relaxed the atoms and the lattice itself, and went on downhill wherever a vibration at Γ was unstable, alone or with a strain, whose stiffness was taken from the learned potential. So only distortions with this cell's period were tried. Force constants are by central differences: along all 117 directions in PBEsol, and along the soft and polar ones (17 in r²SCAN+rVV10 and 16 in the LDA) in the others, with PBEsol's between the rest. Optical permittivities and Born charges are by perturbation theory, which VASP doesn't have for meta-GGAs. So each permittivity that is labelled r²SCAN+rVV10 has that functional's structure and forces, but PBEsol's optical part and Born charges on that structure. For fields of 1 MV/cm, the atoms are relaxed at fixed strain under the field's forces on their zero-field Born charges, with the symmetry that the field leaves. Gaps are on a finer mesh through Γ. A hybrid's is for the r²SCAN+rVV10 structure, as PBEsol's gap there plus the hybrid's change from it on a coarse mesh. The dielectric-dependent hybrid is PBE0 with its share of exact exchange set to 1 over PBEsol's mean optical permittivity there.", "definitions": "Permittivities are relative and at fixed strain, for one domain with classical ions at 0 K, and have no part from moving walls, hopping defects or carriers. a, b and c are the conventional axes of the ideal perovskite structure, as this cell deforms them. Where it shears them, values along a, b and c are along the three perpendicular directions that lie nearest to them. A mean is a third of the trace. A numerical range is for every force constant being 0.1 eV/Å² stiffer or softer, and a permittivity is given as over a value where a direction that carries a dipole is too flat to resolve. The permittivity between two fields is the change in electric displacement over the change in field, each applied to the relaxed cell. An axis's soft mode is the lowest transverse vibration that gives at least a tenth of the ions' permittivity along it, or else the one that gives most. Where several give about a tenth, a slight change in the forces can change which that is. A negative frequency is an imaginary one. A polar distortion is one that allows a polarisation which the ions on their ideal sites wouldn't, and may be only a dopant's off-centring. Shifts are from the nearest ideal sites, less the anions' mean shift. Their polarisation has no part from the electrons, and includes that of the atoms that move around a dopant or vacancy, which isn't ferroelectricity. Space groups hold within 0.012 Å, and coordinations are Hoppe's effective ones. A cell's framework is the bonds of the cations on Ti's sites, up to 1.3 times each one's mean length. The cell counts as its phase while it keeps most of the ideal framework's bonds, gains few others, and keeps roughly its shape, so it may be tilted, distorted, or rebuilt around a dopant.", "known_errors": ["Against measurements, where the first method is judged by marks that were set beforehand. In these checks alone, a cell with any polar distortion counts as having a 1/ε of 0, since none of the measured crystals is ferroelectric.", "1/ε of titanates and KTaO₃ at room temperature, in r²SCAN+rVV10, PBEsol and the LDA: 5 values are off by a mean 46%, 61% and 32%, or with signs −43%, −61% and −12% (mark 20%). That misses. Scored again afterwards, with each polar cell's own permittivity: 5 values are off by a mean 36%, 42% and 32%, or with signs −33%, −41% and −12%.", "1/ε of rutile, titanates and BaZrO₃ under 50 K, in r²SCAN+rVV10, PBEsol and the LDA: 6 values are off by a mean 32%, 49% and 31%, or with signs −27%, −49% and −2.7% (mark 20%). That misses.", "1/ε between undoped oxides or their axes, in r²SCAN+rVV10, PBEsol and the LDA: 20 changes are off by 23%, 24% and 26% of their mean size (mark 50%); the sign is right in 20, 20 and 20 of 20 (mark 80%). That passes. Scored again afterwards, with each polar cell's own permittivity: 20 changes are off by 24%, 26% and 26% of their mean size; the sign is right in 20, 19 and 20 of 20.", "1/ε with doping or alloying, in rutile, perovskites and MgO, where Al in rutile has only a sign, in r²SCAN+rVV10, PBEsol and the LDA: 7 changes are off by 132%, 122% and 136% of their mean size (mark 50%); the sign is right in 8, 5 and 7 of 10 (mark 80%). That misses. Scored again afterwards, with each polar cell's own permittivity: 7 changes are off by 62%, 72% and 63% of their mean size; the sign is right in 8, 6 and 7 of 10.", "Whether a crystal, alloy or strained film is ferroelectric when cold, in r²SCAN+rVV10, PBEsol and the LDA: it's right in 17, 15 and 17 of 19 (mark 80%). That passes.", "SrTiO₃'s permittivity between ±1 MV/cm at room temperature, from a fit that is probably extrapolated, and which of two directions in rutile a field lowers more, in r²SCAN+rVV10, PBEsol and the LDA: 1 value is off by 39%, 54% and 17%, or with signs 39%, 54% and 17% (mark 30%); the sign is right in 1, 1 and 1 of 1 (mark 100%). That misses.", "Undoped oxides' soft modes at room temperature, in r²SCAN+rVV10, PBEsol and the LDA: 11 values are off by a mean 17%, 27% and 15%, or with signs −14%, −27% and −9% (mark 15%). That misses.", "Undoped oxides' lattice constants at room temperature, in r²SCAN+rVV10, PBEsol and the LDA: 12 values are off by a mean 0.2%, 0.3% and 1.2%, or with signs −0.2%, −0.3% and −1.2% (mark 0.5%). That passes.", "Undoped oxides' optical permittivity, which for the first method is PBEsol's on its structure, in r²SCAN+rVV10, PBEsol and the LDA: 7 values are off by a mean 15%, 16% and 15%, or with signs 15%, 16% and 15% (mark 10%). That misses.", "Undoped oxides' gaps, mostly optical ones, in HSE06, the dielectric-dependent hybrid, r²SCAN+rVV10, PBEsol and the LDA: 18 values are off by a mean 8%, 6%, 29%, 42% and 40%, or with signs −2.6%, 3.0%, −29%, −42% and −40% (mark 10%); 11 changes are off by 38%, 20%, 38%, 48% and 43% of their mean size (mark 50%); the sign is right in 10, 11, 10, 9 and 10 of 11 (mark 80%). That passes.", "Undoped SrTiO₃ is slightly ferroelectric here in r²SCAN+rVV10 and PBEsol, but not in the LDA, so a change that undoes this can raise its permittivity. The real crystal isn't polar even when cold, because of its ions' quantum motion, which is left out here.", "A ferroelectric cell's permittivity is that of one frozen domain. So a dopant or strain that makes it more polar can lower it here, and yet raise it at room temperature, by bringing the Curie point nearer. No such permittivity has a check against measurements.", "A finer k-mesh moved a soft mode's force constant by up to 0.1 eV/Å² in rutile, anatase and SrTiO₃, which is about 3% of a permittivity of 100, and 30% of one of 1,000. Equivalent axes can differ by as much. Four cases were repeated whole on finer meshes, which moved their gaps by under 1%.", "In the first 63 repeats in Quantum ESPRESSO, with other potentials, PBEsol's 1/ε differed by a median 3%. Soft crystals differed more: KTaO₃'s permittivity was about 330 here and 2,500 there, and BaO's 109 and 75.", "A doped cell is one arrangement, and not an average over them. So the arrangement, and the cell's shape, can decide the sign of a change, and of a trend with the share.", "The learned potential slightly favours polar forms. Of the first 135 cells that were searched again from another seed, two ended lower, by 1 and 4 meV per formula unit. "], "doubts": ["Some of these results are doubtful; see the notes after them."], "principal_static_permittivities": {"PBEsol": [110, 166, 298], "LDA": [73.3, 105, 186]}, "optical_permittivity_along_a_b_c": {"PBEsol": [5.77, 5.73, 5.73], "LDA": [5.79, 5.74, 5.74]}, "along a (the most polarisable axis in PBEsol)": {"static_permittivity's_numerical_range": {"PBEsol": [252, 367], "LDA": [168, 210]}, "permittivity_between_fields_of_±1_MV_per_cm": {"PBEsol": 141, "LDA": 110}, "polarisation_gained_in_each_field_uC_per_cm2": {"PBEsol": [15.42, 9.39], "LDA": [9.69, 9.69]}, "energy_stored_in_each_field_J_per_cm3": {"PBEsol": [3.82, 3.83], "LDA": [3.98, 3.98]}}, "its_share_of_the_ions'_permittivity": {"PBEsol": [0.85, 0.36, 0.36], "LDA": [0.77, 0.13, 0.13]}, "the_cell's_lowest_and_highest_optical_vibration_per_cm": {"PBEsol": [64, 808]}, "gap_eV": {"PBEsol": 1.92, "LDA": 1.91, "HSE06": 3.38, "dielectric-dependent hybrid": 3.43}, "dielectric-dependent_hybrid's_share_of_exact_exchange": 0.174, "space_group": {"r²SCAN+rVV10": "Amm2, barely polar", "PBEsol": "Cm, with a polar distortion", "LDA": "Amm2, barely polar"}, "a_b_c_A": {"PBEsol": [3.854, 3.865, 3.865], "LDA": [3.819, 3.832, 3.832]}, "angles_deg": {"PBEsol": [90.1, 90.0, 90.0], "LDA": [90.1, 90.0, 90.0]}, "volume_per_formula_unit_A3": {"PBEsol": 57.59, "LDA": 56.08}, "polarisation_of_the_ions'_shifts_by_formal_charges_uC_per_cm2": {"PBEsol": 2.3, "LDA": 0.9}, "changes": {"from": "perovskite SrTiO₃, stress-free", "the permittivity between fields of ±1 MV/cm along the most polarisable axis": {"PBEsol": -126.0, "LDA": -85.0, "methods_agree_on_the_sign": "yes"}, "the gap, in eV": {"PBEsol": -0.2, "LDA": -0.07, "HSE06": -0.11, "dielectric-dependent hybrid": 0.01, "methods_agree_on_the_sign": "too close to tell"}}, "notes_on_the_results": {"doubts": ["In r²SCAN+rVV10 a vibration that carries a dipole is so soft that the static permittivity along a (the most polarisable axis in PBEsol) is uncertain by more than 20%.", "The cell has a polar distortion in PBEsol but not in r²SCAN+rVV10 and the LDA, so their static permittivities may lie on opposite sides of a polar instability.", "In PBEsol a field of 1 MV/cm seems to switch the cell to another polarisation or form, which may even lie slightly lower, so the permittivity between the fields includes that jump, and may not be reversible.", "In PBEsol the cell is polar, so its permittivity may be a frozen ferroelectric's, and far from that at room temperature."]}, "run_times": ["a search with the learned potential PET-MAD, 3 runs (20 to 40 atoms): 97 to 241 s each on 16 vCPUs (AMD EPYC).", "PBEsol relaxation in VASP, 3 runs (40 atoms): 256 to 432 s each on 32 vCPUs (AMD EPYC).", "PBEsol forces on displaced atoms in VASP, 8 runs (40 atoms): 963 to 2,530 s each on 32 vCPUs (AMD EPYC, Intel Xeon).", "r²SCAN+rVV10 relaxation in VASP (40 atoms): 1,831 s on 32 vCPUs (AMD EPYC).", "PBEsol permittivity and Born charges by perturbation theory in VASP, 2 runs (40 atoms): 1,809 to 2,747 s each on 32 vCPUs (AMD EPYC).", "r²SCAN+rVV10 forces on displaced atoms in VASP, 4 runs (40 atoms): 715 to 1,286 s each on 32 vCPUs (AMD EPYC).", "r²SCAN+rVV10 relaxation under constant forces in VASP, 2 runs (40 atoms): 1,451 to 1,497 s each on 32 vCPUs (AMD EPYC, Intel Xeon).", "r²SCAN+rVV10 levels on a fine mesh in VASP (40 atoms): 870 s on 32 vCPUs (AMD EPYC).", "PBEsol relaxation under constant forces in VASP, 2 runs (40 atoms): 784 to 875 s each on 32 vCPUs (AMD EPYC).", "PBEsol levels on a fine mesh in VASP, 2 runs (40 atoms): 439 to 518 s each on 32 vCPUs (AMD EPYC, Intel Xeon).", "LDA relaxation in VASP (40 atoms): 453 s on 32 vCPUs (Intel Xeon).", "LDA forces on displaced atoms in VASP (40 atoms): 1,088 s on 32 vCPUs (Intel Xeon).", "LDA permittivity and Born charges by perturbation theory in VASP (40 atoms): 1,573 s on 32 vCPUs (AMD EPYC).", "LDA relaxation under constant forces in VASP (40 atoms): 605 s on 32 vCPUs (AMD EPYC).", "LDA levels on a fine mesh in VASP (40 atoms): 483 s on 32 vCPUs (AMD EPYC).", "HSE06 single point in VASP, 3 runs (20 to 40 atoms): 255 to 1,274 s each on 32 vCPUs (AMD EPYC).", "dielectric-dependent hybrid single point in VASP (40 atoms): 917 s on 32 vCPUs (AMD EPYC).", "PBEsol relaxation in VASP, 6 runs (20 atoms): 97 to 380 s each on 16 vCPUs (AMD EPYC, Intel Xeon).", "PBEsol forces on displaced atoms in VASP, 4 runs (20 atoms): 868 to 1,289 s each on 16 vCPUs (AMD EPYC, Intel Xeon).", "r²SCAN+rVV10 relaxation in VASP, 3 runs (20 atoms): 293 to 1,237 s each on 16 vCPUs (AMD EPYC).", "PBEsol permittivity and Born charges by perturbation theory in VASP, 2 runs (20 atoms): 805 to 1,308 s each on 16 vCPUs (AMD EPYC).", "r²SCAN+rVV10 forces on displaced atoms in VASP, 5 runs (20 atoms): 537 to 840 s each on 16 vCPUs (AMD EPYC).", "LDA relaxation in VASP, 2 runs (20 atoms): 229 to 856 s each on 16 vCPUs (AMD EPYC).", "LDA forces on displaced atoms in VASP, 3 runs (20 atoms): 135 to 360 s each on 16 vCPUs (AMD EPYC).", "PBEsol levels on a fine mesh in VASP, 2 runs (20 atoms): 130 to 176 s each on 16 vCPUs (AMD EPYC)."]}